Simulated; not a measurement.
{"formula": "CaTiO3", "space_group": "Pnma", "property": "surface energy and band edges", "of": {"face": "(0 0 1)", "termination": "2 O, with O at 0.71 Å beneath it as cut"}, "method": {"name": "r²SCAN on a slab, with HSE06 for the band edges that are marked so", "program": "dft", "known_error": "In our tests on ten faces, ionisation energies were on average 0.4 eV off in HSE06 and 0.8 in r²SCAN, and up to 1.1 and 1.7 too low (MgO), and seven faces' affinities 0.3 and 0.4 eV off on average, and up to 0.9 and 1.2; the surface energy is untested."}, "notes": ["The band edges are the crystal's own, and leave out the face's states in the gap.", "The cut breaks 14.4 Ca–O (2.34 to 2.58 Å) and 9.6 Ti–O (1.96 Å) bonds per nm², for the two new faces together.", "The slab is bare and stoichiometric. A learned potential (PET-OMat) chose its cut and starting positions, from which r²SCAN relaxed it, with its middle held. A reconstruction may have been missed.", "The remaining notes are on the crystal's structure and ground state.", "The gap in r²SCAN is typically 20 to 30% too narrow, by our tests."], "structure": {"cell": {"a": 5.451, "b": 7.624, "c": 5.362}, "sites": [["Ca", "4c", 0.0419, 0.25, 0.4912], ["Ti", "4a", 0, 0, 0], ["O", "4c", 0.481, 0.25, 0.5768], ["O", "8d", 0.21, 0.5403, 0.7094]], "relaxed_in": "r²SCAN", "starting_structure": "a measured one from the Crystallography Open Database", "slab": {"atoms": 60, "thickness_A": 16.1, "surface_cell": {"a": 5.45, "b": 7.62, "gamma": 90.0}}}, "values": {"surface_energy_J_per_m2": 1.17, "ionisation_energy_eV": 6.52, "electron_affinity_eV": 3.7, "ionisation_energy_hse06_eV": 7.22, "electron_affinity_hse06_eV": 3.29, "gap_at_face_eV": 2.71, "filled_surface_states_above_valence_top_eV": 0.12, "tensile_surface_stress_averaged_over_directions_N_per_m": 1.5, "outer_atoms_move_out_from_slab_middle_A": {"O": -0.21}}, "ground_state": {"method": "r²SCAN", "program": "dft", "energy_above_hull_meV_per_atom": 0, "magnetic_order": "none"}, "run_times": {"this_property": ["The learned potential PET-OMat, first guess at the structure, which DFT may not use (20 atoms): 9 s on 4 vCPUs (AMD EPYC).", "The learned potential PET-OMat, screening and relaxations of candidate slabs, 3 runs (at most 128 atoms): from 94 s (1 face) to 9.7 min (12 faces) on 16 vCPUs (AMD EPYC), summing to 14 min.", "r²SCAN relaxation in a fixed cell, 6 runs (9 k-points, cell with vacuum): from 44 s (40 atoms, 7 steps) to 7.6 min (60 atoms, 10 steps) on 16 vCPUs, summing to 19 min.", "r²SCAN single point, 8 runs: from 6 s (20 atoms, 60 k-points) to 57 s (40 atoms, 12 k-points, cell with vacuum) on 4 vCPUs (AMD EPYC), summing to 3.6 min.", "r²SCAN single point, 5 runs (cell with vacuum): from 26 s (40 atoms, 16 k-points) to 83 s (60 atoms, 12 k-points) on 16 vCPUs, summing to 4.5 min.", "r²SCAN single point with band energies, 3 runs (60 atoms, cell with vacuum): from 89 s to 2.8 min (both of those: 12 k-points, bands at 22 k-points) on 16 vCPUs, summing to 5.9 min.", "r²SCAN single point with band energies, 2 runs (20 atoms, bands at 1 k-point): 7 s (32 k-points) and 8 s (54 k-points) on 4 vCPUs (AMD EPYC).", "HSE06 single point with band energies (20 atoms, 54 k-points, bands at 3 k-points): 2.8 min on 16 vCPUs (Intel Xeon).", "HSE06 single point, 3 runs (40 atoms, cell with vacuum): from 3.9 min (6 k-points) to 7.2 min (9 k-points) on 16 vCPUs, summing to 15 min.", "Together these used 16 vCPU-hours.", "These runs were for 3 cuts of its faces together."]}}